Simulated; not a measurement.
{"formula": "Rb2CoFeS4", "space_group": "Fddd", "property": "magnetic ground state among collinear orders", "method": {"name": "r²SCAN+rVV10", "program": "dft", "known_error": "On metals of V to Ni other than oxides and halides in our tests, it told rightly whether a magnet has a net moment or is an antiferromagnet in 82 of 96, made strong magnets' net moments 14% too large on average, and gave moments to 13 of 22 that have no magnetic order. Its competing phases and elements may have used any of our builds. Put on one zero, their energies agreed within 0.13 meV per atom in nine of ten, but about one magnetic run in fifty ended in another state."}, "notes": ["The moments are spins alone, and a site's is that within a sphere whose radius is about 0.4 of its atom's shortest bond.", "The polarisation is averaged over about 0.1 eV.", "Without a U, r²SCAN+rVV10 can turn an insulating sulfide or selenide with moments into a metal, as r²SCAN did GaV₄S₈ in our tests, though most such metals had no gap in HSE06 either.", "r²SCAN+rVV10 can give a metal moments that are too large, or that the real one lacks, and can choose the wrong order."], "caution": "Some of these results are doubtful; see the notes after them.", "values": {"magnetic_order": "ferrimagnetic", "kind_of_order_is_decided_in_this_method": false, "net_moment_μB_per_formula_unit": 1.0, "magnetisation_T": 0.057, "site_moments_μB": {"Co": -2.12, "Fe": 3.15}, "spin_polarisation_at_fermi_level_percent": 100, "whole_band_gap_of_the_insulating_spin_eV": 1.49, "list_of_orders": [{"order": "the ground state's order (spins opposed in all of the Co–Fe pairs at 2.72 Å, none of the Co–Co pairs at 6.70 Å and all of the Co–Fe pairs at 6.74 Å)", "energy_meV_per_magnetic_atom": -224}, {"order": "spins opposed in all of the Co–Fe pairs at 2.72 Å, half of the Co–Co pairs at 6.70 Å and all of the Co–Fe pairs at 6.74 Å", "energy_meV_per_magnetic_atom": -220}, {"order": "spins opposed in all of the Co–Fe pairs at 2.72 Å, all of the Co–Co pairs at 6.70 Å and all of the Co–Fe pairs at 6.74 Å", "energy_meV_per_magnetic_atom": -213}, {"order": "parallel spins", "energy_meV_per_magnetic_atom": 0}]}, "structure": {"origin_choice": 2, "cell": {"a": 5.402, "b": 13.082, "c": 23.124}, "sites": [["Rb", "16g", 0.125, 0.125, 0.447], ["Co", "8a", 0.125, 0.125, 0.125], ["Fe", "8b", 0.125, 0.125, 0.625], ["S", "32h", 0.1258, 0.2799, 0.9279]], "relaxed_in": "r²SCAN+rVV10", "starting_structure": "a calculated one from the Alexandria database"}, "ground_state": {"method": "r²SCAN+rVV10", "program": "dft", "energy_above_hull_meV_per_atom": 22}, "notes_on_the_results": {"notes": ["By their coarse meshes of k-points, the list's energies can be several meV off.", "The magnetic order is undecided, since the lowest states are too close to rank with confidence. One of them has opposed spins and no net moment, and the values are for another. Spins are opposed in all of the Co–Fe pairs at 2.70 Å.", "This is the lowest state found from 15 collinear starts. The list's distances and energies, per Co or Fe atom, are from rougher runs with fewer k-points, on the structure relaxed from parallel spins. With the two compared states relaxed and with the full k-points, this state lies 252 meV per Co or Fe atom below parallel spins. The list leaves out further states, from −211 up.", "It is a half-metal, with its gap in the minority spin."]}}